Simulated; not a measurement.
{"formula": "C5H5BrClN", "space_group": "Pca2_1", "property": "electric field gradients and quadrupole couplings", "method": {"name": "r²SCAN+rVV10", "program": "dft", "known_error": "In our tests on 74 crystals, 83 quadrupole couplings of various elements lay typically 10% from the measured ones, and within 25% four times in five, though small ones can be far off."}, "notes": ["The gradients are for atoms at rest. Vzz is the tensor's principal value of largest size. A coupling is the size of eQVzz/h, for the isotope's tabulated quadrupole moment Q (Stone, IAEA, INDC(NDS)-0833, 2021). A site's number counts its element's sites in the structure's order.", "Our tests had no ²H, and no ¹⁴N in a molecule. Where water or a CH₃, NH₃ or NH₄ group turns, a measured coupling is an average, and can be far smaller.", "The remaining notes are on the crystal's structure and ground state.", "In a crystal of molecules, the gap in r²SCAN+rVV10 was typically 35 to 45% narrower than by G₀W₀ in our tests."], "caution": "Some of these results are doubtful; see the notes after them.", "structure": {"cell": {"a": 14.057, "b": 4.343, "c": 10.404}, "sites": [["C", "4a", 0.0663, 0.147, 0], ["C", "4a", 0.1298, 0.9341, 0.0474], ["C", "4a", 0.1308, 0.1052, 0.7931], ["C", "4a", 0.1959, 0.8071, 0.9633], ["C", "4a", 0.1977, 0.8952, 0.835], ["H", "4a", 0.0134, 0.2625, 0.058], ["H", "4a", 0.012, 0.3753, 0.8439], ["H", "4a", 0.126, 0.8705, 0.1479], ["H", "4a", 0.2475, 0.6387, 0.9959], ["H", "4a", 0.2501, 0.7998, 0.7704], ["N", "4a", 0.0674, 0.2238, 0.8752], ["Br", "4a", 0.1233, 0.2335, 0.6207], ["Cl", "4a", 0.0996, 0.3763, 0.3242]], "relaxed_in": "r²SCAN+rVV10", "starting_structure": "a measured one from the Crystallography Open Database"}, "values": {"sites": {"C1": {"Vzz_1e21_V_per_m2": -3.53, "asymmetry": 0.77}, "C2": {"Vzz_1e21_V_per_m2": 3.23, "asymmetry": 0.24}, "C3": {"Vzz_1e21_V_per_m2": -2.38, "asymmetry": 0.12}, "C4": {"Vzz_1e21_V_per_m2": 4.29, "asymmetry": 0.08}, "C5": {"Vzz_1e21_V_per_m2": 2.86, "asymmetry": 0.41}, "H1": {"Vzz_1e21_V_per_m2": 2.8, "asymmetry": 0.07, "isotope": "2H", "quadrupole_coupling_size_MHz": 0.193, "highest_NQR_line_MHz": 0.148}, "H2": {"Vzz_1e21_V_per_m2": 1.82, "asymmetry": 0.21, "isotope": "2H", "quadrupole_coupling_size_MHz": 0.126, "highest_NQR_line_MHz": 0.101}, "H3": {"Vzz_1e21_V_per_m2": 2.76, "asymmetry": 0.07, "isotope": "2H", "quadrupole_coupling_size_MHz": 0.191, "highest_NQR_line_MHz": 0.147}, "H4": {"Vzz_1e21_V_per_m2": 2.79, "asymmetry": 0.02, "isotope": "2H", "quadrupole_coupling_size_MHz": 0.193, "highest_NQR_line_MHz": 0.146}, "H5": {"Vzz_1e21_V_per_m2": 2.87, "asymmetry": 0.05, "isotope": "2H", "quadrupole_coupling_size_MHz": 0.198, "highest_NQR_line_MHz": 0.151}, "N": {"Vzz_1e21_V_per_m2": 2.8, "asymmetry": 0.4, "isotope": "14N", "quadrupole_coupling_size_MHz": 1.38, "highest_NQR_line_MHz": 1.17}, "Br": {"Vzz_1e21_V_per_m2": 81.0, "asymmetry": 0.13, "isotope": "79Br", "quadrupole_coupling_size_MHz": 604, "highest_NQR_line_MHz": 303}, "Cl": {"Vzz_1e21_V_per_m2": 3.15, "asymmetry": 0.87, "Vzz_axis": "towards a neighbouring H", "isotope": "35Cl", "quadrupole_coupling_size_MHz": 6.22, "highest_NQR_line_MHz": 3.48}}}, "ground_state": {"method": "r²SCAN+rVV10", "program": "dft", "energy_above_hull_meV_per_atom": 249, "magnetic_order": "none"}, "notes_on_the_results": {"notes": ["By Löwdin's projections, Cl's p orbital along the axis of Vzz holds 1.84 electrons, and the two across it 1.93 each on average. These counts move charge from anions to cations, so they compare only between sites with like neighbours, and to about 0.03 electron. In our tests an imbalance of under 0.2 electron followed the gradient poorly.", "Where the asymmetry is near 1, Vzz's sign and axis say little.", "The remaining notes are on the crystal's structure and ground state.", "Its volume ends 5% smaller than in the measured structure from which it began. The calculation leaves out thermal and zero-point expansion.", "Another structure of this formula, a measured one (COD 1516648) in space group P2_1/m, made of separate Br and C₅H₅NCl groups, lies 20 meV per atom below the crystal."]}, "run_times": {"this_property": ["r²SCAN+rVV10 single point with electric field gradients (52 atoms, 72 k-points): 20 s on 16 vCPUs (AMD EPYC).", "r²SCAN+rVV10 single point (52 atoms, 72 k-points): 51 s on 16 vCPUs (Intel Xeon).", "Together these used 19 vCPU-minutes."]}}